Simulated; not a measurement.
{"formula": "Y3Fe5O12", "space_group": "Ia-3d", "property": "sound speeds, the Debye temperature, and rough estimates of the thermal conductivity", "method": {"name": "Christoffel's equation for sound, starting from the crystal as relaxed in BLYP", "program": "dft", "run_in": "BLYP", "by_quantity": ["Debye temperature, longitudinal speed of sound, transverse speed of sound: BLYP, from the elastic constants"], "in_general": "The elastic constants, from strained cells in the ground state's own method, give the speeds and the Debye temperature. Cahill's model gives the conductivity of a glass, and Slack's formula a rough one for the crystal, with no scattering calculated and the anharmonicity guessed from Poisson's ratio. In our test on 51 measured crystals, with r²SCAN's elastic constants, Slack's was typically off by a factor of 2.6, either way. The ground state's own program gives the stresses. Our own scripts fit the elastic constants to them, and apply the published formulas."}, "values": {"longitudinal_sound_speed_of_a_polycrystal_in_km/s": 6.7, "shear_sound_speed_of_a_polycrystal_in_km/s": 3.6, "Debye_mean_of_the_sound_speeds_in_km/s": 4.02, "highest_sound_speed_in_any_direction_in_km/s": 6.73, "lowest_sound_speed_in_any_direction_in_km/s": 3.53, "acoustic_impedance_of_a_polycrystal_in_MRayl": 33.2, "Debye_temperature_from_the_elastic_constants_in_K": 517, "least_lattice_thermal_conductivity_at_300_K_by_Cahill's_model_in_W/(m_K)": 1.19, "lattice_thermal_conductivity_at_300_K_by_Slack's_formula_in_W/(m_K)": 2.1}, "structure": {"cell": {"a": 12.546}, "sites": [["Y", "24c", 0.125, 0, 0.25], ["Fe", "16a", 0, 0, 0], ["Fe", "24d", 0.375, 0, 0.25], ["O", "96h", 0.027, 0.0557, 0.651]], "relaxed_in": "BLYP", "starting_structure": "a measured one from the Crystallography Open Database"}, "notes_on_the_results": {"notes": ["Sound, from the elastic constants by the DFT code's BLYP: in a polycrystal 6.70 km/s lengthwise and 3.60 in shear, from a bulk modulus of 137 GPa, a shear modulus of 64.3 GPa and a density of 4.96 g/cm³. Its acoustic impedance is 33.2 MRayl.", "The three waves' speeds in km/s are 6.65, 3.64 and 3.64 along a. Over all directions they range from 3.53 to 6.73.", "Debye temperature: 517 K, from a mean speed of 4.02 km/s, which is over the single crystal's directions and weights the slowest waves most.", "Cahill's model gives 1.19 W/(m K) at 300 K for the conductivity that its lattice would have as a glass, which is roughly the least that it could have.", "Slack's formula gives 2.1 W/(m K) at 300 K, for 80 atoms in the primitive cell and a Grüneisen parameter of 1.76, which is only guessed from Poisson's ratio, 0.30. No scattering of phonons was calculated."]}, "run_times": {"this_calculation": ["BLYP relaxation in a fixed cell for the elastic constants, 3 runs (80 atoms, 4×4×4 k-mesh, spin-polarised): from 2.5 min (3 steps) to 29 min (6 steps) on 16 vCPUs, summing to 48 min."]}}